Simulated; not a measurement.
{"formula": "CuV2O6", "space_group": "C2/m", "property": "relaxed structure and formation energy", "method": {"name": "r²SCAN", "program": "dft", "known_error": "On oxides and halides in our tests, it missed measured formation enthalpies by 0.07 eV per atom and volumes by 1% on average. Its competing phases and elements may have used one too. Put on one zero, their energies agreed within 0.13 meV per atom in nine of ten, but about one magnetic run in fifty ended in another state."}, "notes": ["The hull is built from a list of measured and predicted phases of these elements, in the same method. Most of those were relaxed by a learned potential and then loosely by DFT, which in a few left the potential's cell as it was.", "In our tests the cohesive energies of 22 transition metals missed by 0.4 eV per atom on average, and a compound carries its elements' errors in proportion.", "A label such as O1 counts that element's sites, in the structure's order.", "The formation energy is relative to fcc Cu, bcc V and O₂ molecules.", "The relaxed crystal is itself among the listed phases, one from the Materials Project.", "Its gap is called direct or indirect in the zone of the magnetic cell, which is twice as large as the crystal's primitive cell and folds its bands.", "r²SCAN can choose the wrong magnetic order, or give one to a crystal that really has none."], "caution": "Some of these results are doubtful; see the notes after them.", "structure": {"cell": {"a": 9.199, "b": 3.502, "c": 6.507, "beta": 109.02}, "sites": [["Cu", "2a", 0, 0, 0], ["V", "4i", 0.1986, 0, 0.6646], ["O", "4i", 0.0372, 0, 0.7337], ["O", "4i", 0.3033, 0, 0.4278], ["O", "4i", 0.3464, 0, 0.892]], "relaxed_in": "r²SCAN", "before_relaxation": {"source": "a calculated one from the Open Quantum Materials Database", "space_group": "C2/m", "cell": {"a": 9.157, "b": 3.554, "c": 6.359, "beta": 113.31}, "sites": [["Cu", "2a", 0, 0, 0], ["V", "4i", 0.1856, 0, 0.6463], ["O", "4i", 0.0217, 0, 0.7171], ["O", "4i", 0.3108, 0, 0.4341], ["O", "4i", 0.3443, 0, 0.8984]]}}, "values": {"formation_energy_eV_per_atom": -2.115, "energy_above_hull_meV_per_atom": 8, "cohesive_energy_eV_per_atom": 5.48, "band_gap_eV": 1.22, "gap_is_direct": false, "least_direct_gap_eV": 1.24, "density_g_per_cm3": 4.38, "volume_Å3_per_atom": 11.01, "magnetic_order": "antiferromagnetic", "kind_of_order_is_decided_in_this_method": true, "net_moment_μB_per_formula_unit": 0.0, "dimensions_of_bonding": 3, "is_polar": false, "nearest_neighbours_Å": {"V–O": 1.65, "Cu–O": 1.87}, "neighbours": {"Cu": "6 O (2 at 1.87 and 4 at 2.22 Å, the nearest two 180° apart) [CuO₆ octahedron, uneven bonds, angles 76 to 104°]", "V": "5 O at 1.65 to 2.07 Å [distorted VO₅ square pyramid; 1 more O at 2.79 Å]", "O1": "1 V at 1.69 Å and 1 Cu at 1.87 Å (V–O–Cu 134°)", "O2": "3 V (2 at 1.85 and 1 at 2.07 Å)", "O3": "1 V at 1.65 Å and 2 Cu at 2.22 Å"}, "shortest_distances_of_other_pairs_Å": {"V–V": 3.14, "Cu–V": 3.27, "Cu–Cu": 3.5}, "lowest_mixture_of_other_formulas": [{"formula": "Cu2V2O7", "space_group": "C2/c", "share_of_atoms": 0.611, "formation_energy_eV_per_atom": -1.888, "structure_is_from": "the Materials Project"}, {"formula": "V2O5", "space_group": "P4/nmm", "share_of_atoms": 0.389, "formation_energy_eV_per_atom": -2.475, "structure_is_from": "our own calculations"}], "energy_above_that_mixture_meV_per_atom": 2}, "notes_on_the_results": {"notes": ["DFT reaches this structure both by itself and after a learned potential has taken the relaxation's first steps. No distortion of lower symmetry was looked for, except any that an order of spins or orbitals brings, so the crystal may be unstable against one.", "In a separate calculation of its elastic constants at 0 K, a strain lowered the structure's energy, so it came out mechanically unstable. These values are for it undistorted.", "The crystal lies 8 meV per atom above another structure of this formula, one from the Materials Project in space group P-1. That structure has a formation energy of −2.122 eV per atom and 12.5 Å³ per atom, and is listed with 9 atoms in its primitive cell. On its own mesh of k-points, that structure's gap is 1.4 eV in r²SCAN (a full calculation may find another magnetic order, and a gap that differs by about 1 eV). The Materials Project or the COD lists a sample in that space group.", "The V₂O₅ in the mixture lies 9 meV per atom below a measured form, which is in space group Pmmn (COD 2020756).", "Without a U, the gap in r²SCAN of a compound with moments on an open d shell can be several times too narrow."]}, "run_times": {"relaxation_and_ground_state": ["The learned potential PET-OMat, first guess at the structure, which DFT may not use (9 atoms): 11 s on 4 vCPUs (Intel Xeon).", "r²SCAN single point, 12 runs: from 6 s (9 atoms, 108 k-points, light settings) to 14 s (18 atoms, 54 k-points, spin-polarised, light settings) on 4 vCPUs (AMD EPYC), summing to 1.9 min.", "r²SCAN single point, 6 runs (spin-polarised): from 9 s (9 atoms, 450 k-points) to 14 s (36 atoms, 36 k-points, light settings) on 16 vCPUs (AMD EPYC), summing to 65 s.", "r²SCAN relaxation, 4 runs (9 atoms, 108 k-points, spin-polarised): from 4 s (2 steps) to 15 s (12 steps) on 16 vCPUs (AMD EPYC), summing to 36 s.", "r²SCAN single point with band energies, 2 runs (18 atoms, 225 k-points, spin-polarised): 15 s (bands at 88 k-points) and 23 s (bands at 39 k-points) on 16 vCPUs.", "Together these used 46 vCPU-minutes."]}}